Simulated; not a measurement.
{"formula": "C15H12N2OS", "space_group": "P-1", "property": "electric field gradients and quadrupole couplings", "method": {"name": "r²SCAN+rVV10", "program": "dft", "known_error": "In our tests on 74 crystals, 83 quadrupole couplings of various elements lay typically 10% from the measured ones, and within 25% four times in five, though small ones can be far off."}, "notes": ["The gradients are for atoms at rest. Vzz is the tensor's principal value of largest size. A coupling is the size of eQVzz/h, for the isotope's tabulated quadrupole moment Q (Stone, IAEA, INDC(NDS)-0833, 2021). A site's number counts its element's sites in the structure's order.", "Our tests had no ²H, and no ¹⁴N in a molecule. Where water or a CH₃, NH₃ or NH₄ group turns, a measured coupling is an average, and can be far smaller.", "The remaining notes are on the crystal's structure and ground state.", "In a crystal of molecules, the gap in r²SCAN+rVV10 was typically 35 to 45% narrower than by G₀W₀ in our tests."], "caution": "Some of these results are doubtful; see the notes after them.", "structure": {"cell": {"a": 6.382, "b": 9.5, "c": 10.118, "alpha": 85.35, "beta": 87.76, "gamma": 78.94}, "sites": [["C", "2i", 0.06, 0.3266, 0.0744], ["C", "2i", 0.1074, 0.2438, 0.9662], ["C", "2i", 0.0796, 0.16, 0.556], ["C", "2i", 0.0763, 0.9674, 0.725], ["C", "2i", 0.1422, 0.9837, 0.2519], ["C", "2i", 0.1388, 0.7923, 0.4204], ["C", "2i", 0.1523, 0.599, 0.5925], ["C", "2i", 0.1749, 0.4294, 0.2766], ["C", "2i", 0.1898, 0.2372, 0.4539], ["C", "2i", 0.1869, 0.0382, 0.6291], ["C", "2i", 0.2231, 0.3453, 0.1556], ["C", "2i", 0.2509, 0.864, 0.3242], ["C", "2i", 0.3178, 0.1802, 0.9375], ["C", "2i", 0.4337, 0.2842, 0.1242], ["C", "2i", 0.4815, 0.2021, 0.0156], ["H", "2i", 0.0191, 0.7712, 0.0968], ["H", "2i", 0.0715, 0.5331, 0.2531], ["H", "2i", 0.1035, 0.6222, 0.9038], ["H", "2i", 0.1582, 0.8729, 0.7821], ["H", "2i", 0.2277, 0.0412, 0.1777], ["H", "2i", 0.3231, 0.4453, 0.3178], ["H", "2i", 0.3526, 0.1138, 0.8544], ["H", "2i", 0.355, -0.0007, 0.6078], ["H", "2i", 0.4012, 0.6382, 0.4749], ["H", "2i", 0.4207, 0.826, 0.3095], ["H", "2i", 0.3543, 0.8467, 0.007], ["H", "2i", 0.4415, 0.6991, 0.8124], ["O", "2i", 0.3807, 0.2067, 0.4276], ["N", "2i", 0.0622, 0.3542, 0.3822], ["N", "2i", 0.2425, 0.6738, 0.4948], ["S", "2i", 0.3005, 0.4567, 0.6758]], "relaxed_in": "r²SCAN+rVV10", "starting_structure": "a measured one from the Crystallography Open Database"}, "values": {"sites": {"C1": {"Vzz_1e21_V_per_m2": 2.89, "asymmetry": 0.12}, "C2": {"Vzz_1e21_V_per_m2": 2.92, "asymmetry": 0.15}, "C3": {"Vzz_1e21_V_per_m2": 1.53, "asymmetry": 0.7}, "C4": {"Vzz_1e21_V_per_m2": 2.68, "asymmetry": 0.09}, "C5": {"Vzz_1e21_V_per_m2": 3.59, "asymmetry": 0.02}, "C6": {"Vzz_1e21_V_per_m2": -3.08, "asymmetry": 0.36}, "C7": {"Vzz_1e21_V_per_m2": -2.09, "asymmetry": 0.96}, "C8": {"Vzz_1e21_V_per_m2": 3.99, "asymmetry": 0.43}, "C9": {"Vzz_1e21_V_per_m2": -3.06, "asymmetry": 1.0}, "C10": {"Vzz_1e21_V_per_m2": 3.53, "asymmetry": 0.23}, "C11": {"Vzz_1e21_V_per_m2": 2.49, "asymmetry": 0.58}, "C12": {"Vzz_1e21_V_per_m2": 2.21, "asymmetry": 0.39}, "C13": {"Vzz_1e21_V_per_m2": 2.99, "asymmetry": 0.14}, "C14": {"Vzz_1e21_V_per_m2": 3.03, "asymmetry": 0.15}, "C15": {"Vzz_1e21_V_per_m2": 2.88, "asymmetry": 0.18}, "H1": {"Vzz_1e21_V_per_m2": 2.88, "asymmetry": 0.06, "isotope": "2H", "quadrupole_coupling_size_MHz": 0.199, "highest_NQR_line_MHz": 0.152}, "H2": {"Vzz_1e21_V_per_m2": 2.64, "asymmetry": 0.07, "isotope": "2H", "quadrupole_coupling_size_MHz": 0.182, "highest_NQR_line_MHz": 0.14}, "H3": {"Vzz_1e21_V_per_m2": 2.82, "asymmetry": 0.06, "isotope": "2H", "quadrupole_coupling_size_MHz": 0.195, "highest_NQR_line_MHz": 0.149}, "H4": {"Vzz_1e21_V_per_m2": 2.93, "asymmetry": 0.06, "isotope": "2H", "quadrupole_coupling_size_MHz": 0.202, "highest_NQR_line_MHz": 0.155}, "H5": {"Vzz_1e21_V_per_m2": 2.82, "asymmetry": 0.05, "isotope": "2H", "quadrupole_coupling_size_MHz": 0.195, "highest_NQR_line_MHz": 0.149}, "H6": {"Vzz_1e21_V_per_m2": 2.63, "asymmetry": 0.08, "isotope": "2H", "quadrupole_coupling_size_MHz": 0.182, "highest_NQR_line_MHz": 0.14}, "H7": {"Vzz_1e21_V_per_m2": 2.91, "asymmetry": 0.06, "isotope": "2H", "quadrupole_coupling_size_MHz": 0.201, "highest_NQR_line_MHz": 0.153}, "H8": {"Vzz_1e21_V_per_m2": 2.75, "asymmetry": 0.04, "isotope": "2H", "quadrupole_coupling_size_MHz": 0.19, "highest_NQR_line_MHz": 0.145}, "H9": {"Vzz_1e21_V_per_m2": 3.09, "asymmetry": 0.21, "isotope": "2H", "quadrupole_coupling_size_MHz": 0.214, "highest_NQR_line_MHz": 0.171}, "H10": {"Vzz_1e21_V_per_m2": 2.87, "asymmetry": 0.09, "isotope": "2H", "quadrupole_coupling_size_MHz": 0.198, "highest_NQR_line_MHz": 0.153}, "H11": {"Vzz_1e21_V_per_m2": 2.88, "asymmetry": 0.06, "isotope": "2H", "quadrupole_coupling_size_MHz": 0.199, "highest_NQR_line_MHz": 0.153}, "H12": {"Vzz_1e21_V_per_m2": 2.87, "asymmetry": 0.08, "isotope": "2H", "quadrupole_coupling_size_MHz": 0.198, "highest_NQR_line_MHz": 0.153}, "O": {"Vzz_1e21_V_per_m2": -15.2, "asymmetry": 0.13, "isotope": "17O", "quadrupole_coupling_size_MHz": 9.4, "highest_NQR_line_MHz": 2.81}, "N1": {"Vzz_1e21_V_per_m2": -6.65, "asymmetry": 0.19, "Vzz_axis": "at 90° to its shortest bond (to C)", "isotope": "14N", "quadrupole_coupling_size_MHz": 3.28, "highest_NQR_line_MHz": 2.62}, "N2": {"Vzz_1e21_V_per_m2": -6.22, "asymmetry": 0.43, "Vzz_axis": "at 90° to the line to its nearest atom, an H", "isotope": "14N", "quadrupole_coupling_size_MHz": 3.08, "highest_NQR_line_MHz": 2.64}, "S": {"Vzz_1e21_V_per_m2": 21.1, "asymmetry": 0.74, "isotope": "33S", "quadrupole_coupling_size_MHz": 35.4, "highest_NQR_line_MHz": 19.2}}}, "ground_state": {"method": "r²SCAN+rVV10", "program": "dft", "energy_above_hull_meV_per_atom": 175, "magnetic_order": "none"}, "notes_on_the_results": {"notes": ["By Löwdin's projections, N1's p orbital along the axis of Vzz holds 1.51 electrons, and the two across it 1.19 each on average; N2's p orbital along the axis of Vzz holds 1.53 electrons, and the two across it 1.24 each on average. These counts move charge from anions to cations, so they compare only between sites with like neighbours, and to about 0.03 electron. In our tests such counts followed large changes of a gradient, but not always those of about 10%.", "Where the asymmetry is near 1, Vzz's sign and axis say little.", "The remaining notes are on the crystal's structure and ground state.", "Its volume ends 6% smaller than in the measured structure from which it began. The calculation leaves out thermal and zero-point expansion."]}, "run_times": {"this_property": ["r²SCAN+rVV10 single point with electric field gradients (62 atoms, 72 k-points): 21 s on 16 vCPUs (AMD EPYC).", "r²SCAN+rVV10 single point (62 atoms, 72 k-points): 44 s on 16 vCPUs (Intel Xeon).", "Together these used 17 vCPU-minutes."]}}